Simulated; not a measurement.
{"formula": "Y2Co2In2C", "space_group": "C2/m", "property": "magnetic moments under pressure", "method": {"name": "r²SCAN, from cells of slightly less and more volume with the shape and atoms relaxed, at 0 K", "program": "dft", "known_error": "In our tests of r²SCAN on three strongly magnetic metals, the net moment's fall with pressure was within 12% of the measured one in two of them, but three times too small in YFe₂, and in 29 crystals whose d ln m/d ln V was 1 or more, another meta-GGA found no magnetic order in half, and typically differed by a factor of two in the rest."}, "notes": ["The remaining notes are on the crystal's structure and ground state.", "r²SCAN puts the magnetic metals Cr, Fe and Co too low in energy beside many of their compounds, so one that has been made can seem unstable, most of all where that element is among its competing phases.", "r²SCAN can give a metal moments that are too large, or that the real one lacks, and can choose the wrong order."], "caution": "The crystal's structure or ground state is in some doubt; see the notes after the results.", "structure": {"cell": {"a": 11.47, "b": 3.984, "c": 7.389, "beta": 128.19}, "sites": [["Y", "4i", 0.4542, 0, 0.7369], ["Co", "4i", 0.1769, 0, 0.0679], ["In", "4i", 0.1609, 0, 0.6977], ["C", "2a", 0, 0, 0]], "relaxed_in": "r²SCAN", "starting_structure": "a calculated one from the Alexandria database"}, "values": {"log_moment_slope_with_log_volume": 2.17, "hydrostatic_bulk_modulus_GPa": 82.7}, "ground_state": {"method": "r²SCAN", "program": "dft", "energy_above_hull_meV_per_atom": 114, "magnetic_order": "antiferromagnetic"}, "notes_on_the_results": {"notes": ["With 2% less and more volume (steps of 0.02 in ln V), and the shape and atoms relaxed, in the same magnetic order, the pressure changes by +1.73 and −1.58 GPa, which is a bulk modulus of 82.7 GPa. Each 1% of volume changes a by 0.42%, b by 0.29% and c by 0.37%, and the angles too.", "The integral of the spin density's size, which is 0.43 μB per atom, changes by −4.66% when squeezed and by +4.01% when stretched, so d ln m/d ln V is 2.17.", "The remaining notes are on the crystal's structure and ground state.", "In its magnetic order, a distortion strains the crystal by up to 0.5% and shifts atoms by up to 0.03 Å, which is averaged out in the structure that is given."]}, "run_times": {"this_property": ["r²SCAN relaxation in a fixed cell, 11 runs (14 atoms, 336 k-points, spin-polarised): from 2.1 min (3 steps) to 5.3 min (5 steps) on 16 vCPUs, summing to 35 min."]}}